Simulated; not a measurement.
{"formula": "Nb2CS", "space_group": "P6_3/mmc", "property": "electron–phonon coupling and superconductivity", "method": {"name": "Harmonic phonons and their coupling to the electrons by linear response in r²SCAN, without spin–orbit coupling, and then the isotropic Eliashberg equations, with an assumed μ* of 0.13, the conventional value (arXiv:cond-mat/9604124), which we take at the phonons' root mean square energy", "program": "dft", "known_error": "In our tests on 39 superconductors it gave 0.3 to 5.5 times the measured transition temperature, and typically 1.3 times, on 20 its λ was typically 1.5 times the value inferred from experiment, and a few metals that hardly superconduct, or don't, got transitions of up to 12 K."}, "notes": ["The mesh of phonons stands for a supercell 12 Å wide. The electrons' smearing of 0.4 eV, with which the phonons were calculated, can hide a weak charge-density wave. For the sums over the Fermi surface, the phonons and their coupling were interpolated onto a much denser mesh.", "Our own script gets the gap at 0 K, which is Δ and not 2Δ, from the isotropic transition by Mitrović's fit, the coherence length from that gap, and the penetration depth from λ and the plasma energy, as means over directions for a crystal without defects."], "values": {"electron_phonon_coupling_lambda": 0.93, "lambda_by_the_element_that_moves": {"Nb": 0.72, "C": 0.1, "S": 0.11}, "three_lowest_branches_share_of_lambda_percent": 30, "most_strongly_coupled_share_of_the_zone_that_gives_half_of_lambda_percent": 45, "superconducting_temperature_K": 11, "superconducting_temperature_at_other_mu_star_K": {"0.10": 14, "0.16": 9.1}, "superconducting_temperature_anisotropic_K": 12, "superconducting_temperature_by_mcmillans_formula_K": 12, "superconducting_temperature_by_allen_and_dynes_formula_K": 13, "superconducting_gap_meV": 1.9, "gap_spread_percent": 25, "london_penetration_depth_nm": 55, "coherence_length_nm": 31, "sommerfeld_coefficient_with_phonon_enhancement_mJ_per_K2_per_mol_of_formula_units": 8.3, "states_of_both_spins_at_fermi_level_per_eV_per_atom": 0.46, "plasma_energy_eV": 4.9, "root_mean_square_fermi_speed_1e6_m_per_s": 0.53, "coupling_weighted_logarithmic_mean_phonon_energy_meV": 20, "coupling_weighted_root_mean_square_phonon_energy_meV": 28, "lambda_times_mean_square_phonon_energy_meV2": 710, "phonon_energy_below_which_half_of_lambda_lies_meV": 17, "highest_phonon_energy_meV": 80}, "measured": ["Measured: superconducting temperature 5 K (C content x = 0.8-1).", "Measured: superconducting temperature 5 K (MAX phase)."], "structure": {"cell": {"a": 3.325, "c": 11.542}, "sites": [["Nb", "4f", "1/3", "2/3", 0.5941], ["C", "2a", 0, 0, 0], ["S", "2c", "1/3", "2/3", 0.25]], "relaxed_in": "r²SCAN", "starting_structure": "a calculated one from the Materials Project"}, "ground_state": {"method": "r²SCAN", "program": "dft", "energy_above_hull_meV_per_atom": 18, "magnetic_order": "none"}, "notes_on_the_results": {"notes": ["The anisotropic transition temperature is from equations that let the gap vary over the Fermi surface, and follow the density of states away from the Fermi level. At a quarter of that temperature, the middle 90% of the states at the Fermi level have gaps of 1.58 to 2.06 meV, a spread of 25% of their mean.", "With an eighth of the points on the mesh for the Fermi surface, λ comes out 6% higher, and the transition 1.3 K higher. That is usually mostly the coarser mesh's own error, and no error bar. The full mesh's density of states is within 3% of the converged one. The phonons' own mesh wasn't refined. At q = (0, 0, 0.5) and q = (0.5, 0, 0.5) in the reciprocal axes of the cell that is given, where a distortion would double the primitive cell, the phonons are merely interpolated, so an instability there could be missed."]}, "run_times": {"this_property": ["r²SCAN single point, 2 runs (8 atoms): 5 s (98 k-points) and 15 s (1,125 k-points) on 4 vCPUs (Intel Xeon Platinum 8259CL).", "r²SCAN relaxation (8 atoms, 484 k-points, 5 steps): 13 s on 4 vCPUs (Intel Xeon 6975P-C).", "r²SCAN DFPT electron–phonon coupling with its ground state, Boltzmann resistivity and Eliashberg equations (8 atoms, 432 k-points, 16-point q-mesh, 8,192-point fine k- and q-mesh): 9.8 min on 60 vCPUs (AMD EPYC).", "Together these used 9.9 vCPU-hours."]}}